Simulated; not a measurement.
{"series": "Crystals of Al and Hf", "what_changes": "the composition, and with it the structure", "about": "These values are gathered from the members' own records, and the series may have further members that aren't given here. A pair of members is compared in the methods that have both. The methods disagree on it if two put it in opposite orders, each by more than any stated margin, and it's otherwise too close to tell if one is within that margin. Signs are counted likewise. A percentage is null where the mean size is within the margin. Agreement between methods doesn't show that they're right.", "quantities": [{"quantity": "the static energy of formation from the elements, in eV an atom", "methods_and_checks": ["Plane-wave PAW DFT, with no Hubbard U or spin–orbit coupling. rev-vdW-DF2 made the structures, and the other functionals are single points on those. Each energy had a search for lower electronic states, and is extrapolated to no smearing. optB88-vdW is close kin to rev-vdW-DF2, so their agreement shows little, and RPBE has no dispersion, which leaves layered and molecular crystals strained or unbound. Against 26 measured enthalpies of formation of silicides and aluminides, the mean absolute error was 0.032 eV an atom (5.9% of the mean size) in rev-vdW-DF2, 0.046 (8.6%) in r²SCAN+rVV10, 0.049 (9.1%) in optB88-vdW and 0.026 (4.8%) in RPBE. In rev-vdW-DF2, 226 differences between them of over 0.1 eV an atom (0.29 on average) were 15% off, and 100% had the right sign. So rev-vdW-DF2 met our pass mark (0.07 eV an atom and 15%, with differences under 50% off and 85% right in sign). Other solids weren't checked."], "members": [{"member": "HfAl3 in I4/mmm (139)", "rev-vdW-DF2": -0.404, "r²SCAN+rVV10": -0.443, "optB88-vdW": -0.404, "RPBE": -0.387}, {"member": "HfAl2 in P6_3/mmc (194)", "rev-vdW-DF2": -0.439, "r²SCAN+rVV10": -0.518, "optB88-vdW": -0.433, "RPBE": -0.437}, {"member": "Hf2Al3 in Fdd2 (43)", "rev-vdW-DF2": -0.426, "r²SCAN+rVV10": -0.483, "optB88-vdW": -0.426, "RPBE": -0.421}, {"member": "HfAl in Cmcm (63)", "rev-vdW-DF2": -0.4, "r²SCAN+rVV10": -0.456, "optB88-vdW": -0.4, "RPBE": -0.401}, {"member": "Hf4Al3 in P6/mmm (191)", "rev-vdW-DF2": -0.39, "r²SCAN+rVV10": -0.451, "optB88-vdW": -0.386, "RPBE": -0.387}, {"member": "Hf3Al2 in P4_2/mnm (136)", "rev-vdW-DF2": -0.325, "r²SCAN+rVV10": -0.38, "optB88-vdW": -0.323, "RPBE": -0.334}, {"member": "Hf5Al3 in P6_3/mcm (193)", "rev-vdW-DF2": -0.284, "r²SCAN+rVV10": -0.339, "optB88-vdW": -0.285, "RPBE": -0.299}, {"member": "Hf2Al in I4/mcm (140)", "rev-vdW-DF2": -0.257, "r²SCAN+rVV10": -0.309, "optB88-vdW": -0.258, "RPBE": -0.271}], "agreement": {"margin": 0.01, "all methods": {"on_each_member's_sign": {"agree": 8, "disagree": 0}, "on_each_pair's_order": {"agree": 24, "disagree": 0, "too_close_to_tell": 4}}, "r²SCAN+rVV10 against rev-vdW-DF2": {"on_each_member's_sign": {"agree": 8, "disagree": 0}, "on_each_pair's_order": {"agree": 25, "disagree": 0, "too_close_to_tell": 3}, "mean_difference": -0.0568, "mean_absolute_difference_as_percent_of_the_mean_size": 15.5, "mean_absolute_difference_in_changes_between_members_as_percent_of_their_mean_size": 14.9}, "optB88-vdW against rev-vdW-DF2": {"on_each_member's_sign": {"agree": 8, "disagree": 0}, "on_each_pair's_order": {"agree": 25, "disagree": 0, "too_close_to_tell": 3}, "mean_difference": 0.00125, "mean_absolute_difference_as_percent_of_the_mean_size": 0.5, "mean_absolute_difference_in_changes_between_members_as_percent_of_their_mean_size": 3.6}, "RPBE against rev-vdW-DF2": {"on_each_member's_sign": {"agree": 8, "disagree": 0}, "on_each_pair's_order": {"agree": 25, "disagree": 0, "too_close_to_tell": 3}, "mean_difference": -0.0015, "mean_absolute_difference_as_percent_of_the_mean_size": 2.3, "mean_absolute_difference_in_changes_between_members_as_percent_of_their_mean_size": 16.0}}}]}